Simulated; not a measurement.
{"formula": "CsYCdSe3", "space_group": "Cmcm", "property": "band gap under pressure", "method": {"name": "r²SCAN+rVV10, from cells of slightly less and more volume with the shape and atoms relaxed, at 0 K", "program": "dft", "known_error": "In our tests of r²SCAN on nine mostly stiff crystals without moments, the gap's dE/d ln V was on average 1.0 eV from the measured one and its dE/dP 7 meV per GPa, though a soft crystal's error per GPa can be many times that."}, "notes": ["The remaining notes are on the crystal's structure and ground state.", "The gap in r²SCAN+rVV10 is typically 20 to 30% too narrow, by our tests."], "structure": {"cell": {"a": 4.247, "b": 15.82, "c": 11.094}, "sites": [["Cs", "4c", 0, 0.2571, 0.25], ["Y", "4a", 0, 0, 0], ["Cd", "4c", 0, 0.5431, 0.25], ["Se", "4c", 0, 0.9407, 0.25], ["Se", "8f", 0, 0.379, 0.5444]], "relaxed_in": "r²SCAN+rVV10", "starting_structure": "a measured one from the Crystallography Open Database"}, "values": {"gap_slope_with_pressure_meV_per_GPa": null, "gap_slope_with_log_volume_eV": null, "least_direct_gap_slope_with_log_volume_eV": -1.04, "hydrostatic_bulk_modulus_GPa": 25.7}, "ground_state": {"method": "r²SCAN+rVV10", "program": "dft", "energy_above_hull_meV_per_atom": 0, "band_gap_eV": 2.66, "magnetic_order": "none"}, "notes_on_the_results": {"notes": ["With 2% less and more volume (steps of 0.02 in ln V), and the shape and atoms relaxed, the pressure changes by +0.55 and −0.48 GPa, which is a bulk modulus of 25.7 GPa. Each 1% of volume changes a by 0.21%, b by 0.58% and c by 0.21%.", "The r²SCAN+rVV10 gap changes by −33 meV when squeezed and by −3 meV when stretched. Those make no single slope, as the bottom of the conduction bands moves to another k-point when stretched. The squeezed side alone gives a dE/d ln V of 1.67 eV and the stretched side −0.13, and neither counts as a result.", "The least direct gap changes by +20 meV when squeezed and by −22 meV when stretched, so its dE/d ln V is −1.04 eV and its dE/dP is 40.4 meV per GPa."]}, "run_times": {"this_property": ["r²SCAN+rVV10 relaxation in a fixed cell, 6 runs (12 atoms, 120 k-points): from 11 s (1 step) to 21 s (3 steps) on 16 vCPUs, summing to 1.7 min.", "r²SCAN+rVV10 single point with band energies, 3 runs (12 atoms, 24 k-points, bands at 54 k-points): 10 to 12 s each on 16 vCPUs (AMD EPYC), summing to 33 s.", "Together these used 36 vCPU-minutes."]}}